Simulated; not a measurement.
{"formula": "CeFe4P12", "space_group": "Im-3", "property": "the elastic constants, and the bulk, shear and Young's moduli", "method": {"name": "small strains, starting from the crystal as relaxed in OFR2", "program": "VASP 6.6.1", "run_in": "OFR2", "as_run": ["VASP strained the relaxed crystal, in OFR2."], "in_general": "The cell is strained slightly along each independent direction, its atoms are relaxed, and the elastic constants are read from the stresses, in the ground state's own method and magnetic order. The moduli are Hill's means for a dense polycrystal at 0 K. They say how a perfect crystal gives at first, and nothing of when it yields or breaks. Our DFT code, VASP or ABINIT gives the forces and stresses, and our own scripts fit the constants to them. Outside our DFT code they also relax the atoms, and they correct VASP's stress for its cutoff."}, "notes": ["VASP strained the relaxed crystal, in OFR2."], "values": {"bulk_modulus_in_GPa": 166, "shear_modulus_in_GPa": 139, "Young's_modulus_in_GPa": 327}, "structure": {"cell": {"a": 7.756}, "sites": [["Ce", "2a", 0, 0, 0], ["Fe", "8c", 0.25, 0.25, 0.25], ["P", "24g", 0, 0.1514, 0.3505]], "relaxed_in": "OFR2", "starting_structure": "a calculated one from the Materials Project"}, "notes_on_the_results": {"notes": ["Elastic constants in GPa (atoms relaxed under strains of about 1%): C₁₁ = 367, C₁₂ = 66.2, C₄₄ = 133.", "A polycrystal, by Hill's mean: bulk modulus 166 GPa, shear modulus 139 GPa, Young's modulus 327 GPa, Poisson's ratio 0.17."]}, "run_times": {"this_calculation": ["The learned potential PET-OMat, finite-difference Hessian to precondition DFT's relaxation, 2 runs (17 atoms): 17 to 18 s each on 4 vCPUs (AMD EPYC).", "VASP, OFR2 relaxation in a fixed cell for the elastic constants, 2 runs (17 atoms, 9×9×9 k-mesh, 3 steps): 58 to 65 min each on 32 vCPUs (AMD EPYC).", "Together these used 66 vCPU-hours."]}}